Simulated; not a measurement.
{"material": "amorphous SiO₂/largely crystalline HfO₂ with an oxide layer of 75% B and 25% Nb", "family": "dipole layers between amorphous silica and largely crystalline hafnia", "design": {"dopant": "Nb", "codopant": "B", "share": 75}, "added_cations_1e14_per_cm2": {"B": 5.44, "Nb": 1.81}, "method": "Learned potentials made this structure. NEP89 quenched the two films, and PET-MAD relaxed them, and then, with every mass set to 25 u, melted the middle of the stack at 5000 K, held it at 3200 K for 4.5 ps, cooled it to 1400 K in 9 ps and then to 100 K, and relaxed it. r²SCAN at 500 eV (PAW, Γ point, dipole correction) then relaxed it for up to 12 steps, towards 0.12 eV/Å. Atoms tagged 0 stayed where the potentials put them, and those tagged 2 moved as one body. The undoped stacks' and crystalline oxides' values were calculated beforehand in the DFT code, with the same PAW files. A threshold shift is the vacuum step of a blank, which is the same stack with a layer of HfO₂, less this stack's.", "check_against_measurements": "This method missed its check: for six elements, differences between mean shifts were 0.32 V off, where 0.25 was allowed and predicting no change gives 0.44. That supports a large change's direction, and not its size. The other quantities are unchecked. No measured shift was compared for B. No measured shift was compared for Nb.", "limits": "There is no silicon channel, gate metal or fixed charge, and the layer was put at the interface by hand. The potentials have no explicit long-range electrostatics. PET-MAD's energies favour large dipoles more than r²SCAN's do, so it probably exaggerates differences between layers. The slab's free faces can set its gap. The melt's height is fixed by an assumed volume for each oxide, which the added thickness mostly repeats.", "note": "This is one small glass. Its step scatters from glass to glass by 0.6 to 1.2 V, depending on the layer, so only the mean of many is a prediction. A state's shares are as the DFT code divides it among the atoms, and another division would give other shares.", "zero_of_the_shifts": "The blank only adds HfO₂ to HfO₂, which should shift nothing, yet its vacuum step lies 0.26 ± 0.05 V from that of the stack with no layer, for an unknown cause. So the zero of these shifts is unsure by about that much, and those from the blank were mostly more negative than the measured ones. This layer's mean shift is negative from the blank and positive from the stack with no layer, so the calculation doesn't show which way it moves a threshold.", "threshold_shift_of_all_cells_V": {"mean": -0.099, "standard_error": 0.079, "cells": 126, "mean_from_the_stack_with_no_layer": 0.168}, "r2SCAN": {"vacuum_step_hafnia_less_silica_eV": -1.568, "slab_gap_eV": 2.878, "highest_filled_state_shares": {"Si": 0.0, "O": 0.94, "Hf": 0.05, "Nb": 0.0, "B": 0.02}, "lowest_empty_state_shares": {"Si": 0.02, "O": 0.31, "Hf": 0.03, "Nb": 0.63, "B": 0.01}, "threshold_shift_V": -0.737, "largest_force_left_eV_per_angstrom": 0.068, "dopants": {"B": {"effective_coordination_number": 3.26, "oxygen_bond_angstrom": 1.401, "share_of_its_oxygens_on_Si": 0.18, "share_of_its_oxygens_on_Hf": 0.71}, "Nb": {"effective_coordination_number": 4.5, "oxygen_bond_angstrom": 1.92, "share_of_its_oxygens_on_Si": 0.36, "share_of_its_oxygens_on_Hf": 0.45}}, "Si_O_Si_bridges": 44, "oxygens_on_one_Si": 8, "O_O_bonds": 0}, "structure_from_the_learned_potentials": {"cell_angstrom": [10.5, 10.5, 29.0], "elements": "Si O Si Si Si O O Si O O Si O O O O O Si O Si O O O O Si O Si Si O O O O Si O O O Si Si Si O O O Si Si Si Si O Si O O O O O O Si O O Si O O O O O O O O O Si O O Si O O Hf Hf O O O O Hf O Hf O O O O O O O Hf O O O O Hf Hf O O O Hf Hf O O Hf Hf O O O Hf O O O O O O O Hf Hf O Hf O O O O O O O O Hf O Hf O Hf Hf O O Hf O Hf O Hf O Hf Hf O Nb O O O O Nb B O O B O B O B O O O O B O O B", "tags": "0001010000011000011101010110001101000011101101101010110000110100111010112122212111221112112122221221222122112211222122111122111212112112212211111111111111111111111111", "positions_angstrom": [[4.517, 4.554, 6.278], [3.075, 4.313, 6.971], [4.161, 9.939, 6.295], [7.362, 9.326, 12.785], [8.043, 7.101, 6.361], [3.373, 9.861, 12.563], [4.951, 3.144, 5.622], [3.866, 0.668, 8.776], [1.1, 3.578, 8.638], [8.564, 9.489, 8.727], [5.426, 1.963, 6.638], [10.162, 10.479, 10.625], [9.679, 1.358, 12.792], [9.339, 2.092, 8.366], [1.422, 2.11, 6.531], [8.844, 5.83, 5.764], [1.598, 0.598, 7.111], [5.822, 9.71, 12.62], [3.292, 0.804, 11.783], [8.024, 9.219, 11.322], [9.036, 8.365, 6.423], [4.152, 4.766, 11.502], [6.899, 2.22, 7.204], [7.706, 6.426, 13.016], [2.257, 0.732, 8.59], [5.172, 6.021, 11.312], [9.2, 9.263, 10.2], [7.51, 6.721, 7.858], [4.508, 1.939, 7.992], [8.569, 0.456, 6.469], [0.98, 7.399, 12.628], [10.426, 6.894, 11.486], [5.689, 4.797, 7.385], [7.342, 7.907, 13.543], [2.621, 10.382, 6.076], [6.006, 6.187, 8.157], [9.541, 4.578, 6.48], [8.461, 1.982, 6.985], [4.538, 7.455, 11.839], [5.664, 6.116, 9.755], [10.155, 7.947, 10.284], [9.264, 9.726, 7.259], [3.314, 3.738, 12.468], [0.721, 8.348, 13.922], [1.624, 3.633, 7.085], [1.686, 1.001, 11.716], [0.262, 0.379, 12.061], [5.227, 0.574, 5.824], [6.47, 5.746, 12.254], [0.638, 4.596, 6.22], [0.496, 5.496, 11.005], [5.017, 7.252, 7.436], [0.313, 9.737, 13.216], [4.528, 8.752, 12.843], [9.304, 4.631, 8.113], [4.519, 5.859, 5.287], [5.155, 7.275, 5.81], [0.322, 10.137, 7.304], [10.255, 4.662, 16.376], [5.152, 7.34, 17.031], [6.736, 7.377, 5.426], [10.113, 7.619, 14.827], [4.384, 8.617, 5.389], [4.37, 9.854, 7.935], [8.953, 6.581, 12.048], [9.906, 3.295, 10.604], [0.234, 4.076, 11.795], [8.979, 3.137, 5.963], [4.438, 8.235, 14.399], [10.008, 3.449, 8.998], [4.087, 0.627, 10.368], [9.897, 4.019, 13.181], [3.7, 2.944, 22.193], [2.168, 6.726, 19.482], [8.944, 1.534, 21.708], [3.702, 1.572, 23.667], [1.953, 4.062, 21.891], [3.771, 0.204, 20.094], [0.202, 2.948, 22.188], [7.367, 2.656, 19.991], [5.305, 1.352, 19.547], [3.061, 6.136, 15.48], [5.449, 1.534, 21.707], [3.698, 6.832, 23.638], [3.57, 2.767, 20.091], [9.16, 4.79, 19.026], [6.318, 0.697, 17.439], [1.955, 9.319, 21.879], [5.368, 7.154, 19.244], [9.98, 9.934, 16.537], [7.201, 4.393, 23.711], [6.904, 5.785, 19.096], [3.697, 4.39, 23.713], [0.204, 8.202, 22.159], [5.449, 5.54, 23.277], [8.949, 4.059, 21.896], [6.58, 9.17, 16.313], [3.707, 9.628, 23.697], [8.954, 0.278, 23.285], [0.385, 9.101, 18.062], [5.449, 4.06, 21.901], [0.203, 4.392, 23.706], [7.204, 8.199, 22.163], [3.44, 3.765, 18.259], [0.2, 6.832, 23.631], [5.446, 6.787, 21.685], [2.107, 10.336, 17.808], [8.864, 6.678, 19.528], [5.458, 9.317, 21.882], [1.953, 6.792, 21.681], [1.548, 4.942, 18.814], [5.901, 9.202, 18.594], [7.198, 1.574, 23.668], [0.205, 9.63, 23.697], [0.203, 1.573, 23.658], [8.968, 1.1, 19.732], [3.705, 8.2, 22.161], [7.198, 6.832, 23.64], [7.276, 3.904, 18.344], [3.696, 7.943, 20.056], [0.046, 2.575, 20.025], [1.735, 2.528, 18.029], [8.945, 6.789, 21.682], [7.207, 9.629, 23.702], [3.965, 5.687, 18.941], [5.425, 3.277, 18.404], [8.916, 1.983, 17.857], [1.952, 5.54, 23.27], [7.388, 6.926, 16.443], [7.198, 2.946, 22.194], [8.411, 9.789, 18.516], [8.279, 0.383, 16.669], [8.95, 5.54, 23.272], [9.645, 7.33, 17.777], [2.057, 7.746, 17.675], [5.456, 0.278, 23.286], [1.957, 1.536, 21.706], [0.136, 3.667, 18.133], [8.953, 9.317, 21.88], [1.956, 0.278, 23.283], [4.265, 9.784, 16.872], [2.1, 1.165, 19.589], [9.261, 6.359, 16.03], [7.037, 0.142, 20.117], [8.436, 3.623, 14.55], [3.865, 2.19, 12.43], [3.411, 4.371, 13.947], [0.268, 0.009, 19.548], [8.157, 5.619, 14.344], [3.367, 7.87, 15.957], [3.391, 0.18, 17.492], [7.121, 3.112, 13.598], [7.342, 8.141, 19.992], [5.737, 9.906, 17.275], [8.93, 1.631, 15.041], [8.918, 0.944, 13.833], [3.483, 3.992, 16.291], [7.189, 9.487, 19.307], [0.266, 7.71, 19.936], [3.861, 1.375, 17.923], [7.691, 3.908, 16.354], [1.943, 8.624, 14.969], [6.406, 7.785, 16.523], [8.066, 10.373, 13.822], [1.765, 3.619, 12.052], [3.322, 4.761, 15.232]]}, "structure_after_r2SCAN": {"cell_angstrom": [10.5, 10.5, 29.0], "elements": "Si O Si Si Si O O Si O O Si O O O O O Si O Si O O O O Si O Si Si O O O O Si O O O Si Si Si O O O Si Si Si Si O Si O O O O O O Si O O Si O O O O O O O O O Si O O Si O O Hf Hf O O O O Hf O Hf O O O O O O O Hf O O O O Hf Hf O O O Hf Hf O O Hf Hf O O O Hf O O O O O O O Hf Hf O Hf O O O O O O O O Hf O Hf O Hf Hf O O Hf O Hf O Hf O Hf Hf O Nb O O O O Nb B O O B O B O B O O O O B O O B", "tags": "0001010000011000011101010110001101000011101101101010110000110100111010112122212111221112112122221221222122112211222122111122111212112112212211111111111111111111111111", "positions_angstrom": [[4.517, 4.554, 6.278], [3.075, 4.313, 6.971], [4.161, 9.939, 6.295], [7.51, 9.492, 12.765], [8.043, 7.101, 6.361], [3.51, 10.024, 12.565], [4.951, 3.144, 5.622], [3.866, 0.668, 8.776], [1.1, 3.578, 8.638], [8.564, 9.489, 8.727], [5.426, 1.963, 6.638], [10.334, 10.589, 10.436], [9.755, 1.452, 12.589], [9.339, 2.092, 8.366], [1.422, 2.11, 6.531], [8.844, 5.83, 5.764], [1.598, 0.598, 7.111], [5.975, 9.84, 12.505], [3.399, 0.934, 11.75], [8.254, 9.409, 11.351], [9.036, 8.365, 6.423], [4.23, 4.904, 11.422], [6.899, 2.22, 7.204], [7.813, 6.593, 12.917], [2.257, 0.732, 8.59], [5.228, 6.169, 11.273], [9.329, 9.369, 10.141], [7.51, 6.721, 7.858], [4.508, 1.939, 7.992], [8.569, 0.456, 6.469], [1.127, 7.485, 12.458], [10.53, 6.985, 11.354], [5.689, 4.797, 7.385], [7.51, 8.067, 13.503], [2.621, 10.382, 6.076], [6.006, 6.187, 8.157], [9.541, 4.578, 6.48], [8.461, 1.982, 6.985], [4.602, 7.626, 11.722], [5.721, 6.188, 9.737], [10.271, 8.049, 10.169], [9.264, 9.726, 7.259], [3.377, 3.862, 12.34], [0.872, 8.463, 13.733], [1.624, 3.633, 7.085], [1.803, 1.126, 11.642], [0.372, 0.492, 11.894], [5.227, 0.574, 5.824], [6.529, 5.945, 12.218], [0.638, 4.596, 6.22], [0.553, 5.579, 10.848], [5.017, 7.252, 7.436], [0.404, 9.831, 13.027], [4.667, 8.903, 12.746], [9.304, 4.631, 8.113], [4.519, 5.859, 5.287], [5.155, 7.275, 5.81], [0.322, 10.137, 7.304], [10.369, 4.765, 16.104], [5.304, 7.477, 16.804], [6.736, 7.377, 5.426], [10.25, 7.743, 14.621], [4.384, 8.617, 5.389], [4.37, 9.854, 7.935], [9.047, 6.713, 11.927], [9.918, 3.356, 10.597], [0.333, 4.183, 11.68], [8.979, 3.137, 5.963], [4.628, 8.336, 14.269], [10.008, 3.449, 8.998], [4.167, 0.674, 10.344], [10.08, 4.185, 13.103], [3.879, 3.096, 21.911], [2.334, 6.862, 19.237], [9.122, 1.685, 21.426], [3.881, 1.724, 23.385], [2.132, 4.214, 21.609], [3.947, 0.349, 19.78], [0.38, 3.1, 21.906], [7.558, 2.794, 19.732], [5.486, 1.499, 19.258], [3.177, 6.261, 15.373], [5.628, 1.686, 21.425], [3.877, 6.984, 23.356], [3.722, 2.908, 19.817], [9.34, 4.966, 18.751], [6.482, 0.832, 17.182], [2.134, 9.471, 21.597], [5.541, 7.302, 19.018], [10.148, 10.069, 16.268], [7.38, 4.544, 23.43], [7.072, 5.93, 18.904], [3.876, 4.542, 23.431], [0.383, 8.354, 21.877], [5.628, 5.692, 22.995], [9.128, 4.211, 21.614], [6.735, 9.293, 16.052], [3.886, 9.78, 23.415], [9.133, 0.43, 23.003], [0.561, 9.267, 17.802], [5.628, 4.212, 21.619], [0.382, 4.544, 23.424], [7.382, 8.351, 21.881], [3.612, 3.931, 18.008], [0.379, 6.984, 23.349], [5.625, 6.939, 21.403], [2.262, 10.522, 17.494], [9.043, 6.842, 19.266], [5.637, 9.469, 21.6], [2.132, 6.944, 21.399], [1.711, 5.108, 18.499], [6.084, 9.332, 18.328], [7.377, 1.726, 23.387], [0.384, 9.782, 23.415], [0.382, 1.725, 23.376], [9.135, 1.238, 19.452], [3.884, 8.352, 21.879], [7.377, 6.984, 23.358], [7.435, 4.072, 18.137], [3.863, 8.099, 19.782], [0.228, 2.731, 19.744], [1.914, 2.698, 17.741], [9.124, 6.94, 21.4], [7.386, 9.781, 23.42], [4.127, 5.841, 18.71], [5.596, 3.428, 18.207], [9.1, 2.116, 17.597], [2.131, 5.692, 22.988], [7.564, 7.067, 16.335], [7.377, 3.098, 21.912], [8.584, 9.932, 18.24], [8.435, 0.488, 16.378], [9.129, 5.692, 22.99], [9.863, 7.491, 17.53], [2.239, 7.927, 17.45], [5.635, 0.43, 23.004], [2.136, 1.688, 21.424], [0.288, 3.79, 17.864], [9.132, 9.469, 21.598], [2.135, 0.43, 23.001], [4.428, 9.925, 16.627], [2.272, 1.331, 19.304], [9.424, 6.494, 15.832], [7.216, 0.283, 19.847], [8.591, 3.763, 14.402], [3.972, 2.333, 12.354], [3.373, 4.551, 13.782], [0.446, 0.165, 19.282], [8.254, 5.748, 14.212], [3.51, 8.008, 15.8], [3.557, 0.352, 17.209], [7.339, 3.17, 13.404], [7.531, 8.3, 19.725], [5.903, 10.04, 17.017], [9.199, 1.825, 14.871], [9.071, 1.117, 13.696], [3.845, 4.127, 16.059], [7.365, 9.631, 19.036], [0.446, 7.88, 19.68], [4.035, 1.543, 17.631], [7.799, 4.032, 16.162], [2.098, 8.748, 14.762], [6.565, 7.919, 16.316], [8.182, 10.562, 13.828], [1.861, 3.703, 11.846], [3.483, 4.917, 15.066]]}, "run_times": ["melt and quench of 2 cells with the learned potential PET-MAD, 64 runs (166 atoms): 2,622 to 7,358 s each on 4 vCPUs (AMD EPYC, Intel Xeon).", "r²SCAN relaxation, 128 runs (166 atoms): 108 to 1,376 s each on 16 vCPUs (AMD EPYC, Intel Xeon).", "HSE06 single point, 4 runs (166 atoms): 600 to 848 s each on 16 vCPUs (AMD EPYC, Intel Xeon)."]}